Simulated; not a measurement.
{"material": "amorphous SiO₂/largely crystalline HfO₂ with an oxide layer of 50% Dy and 50% La", "family": "dipole layers between amorphous silica and largely crystalline hafnia", "design": {"dopant": "La", "codopant": "Dy", "share": 50}, "added_cations_1e14_per_cm2": {"Dy": 3.63, "La": 3.63}, "method": "Learned potentials made this structure. NEP89 quenched the two films, and PET-MAD relaxed them, and then, with every mass set to 25 u, melted the middle of the stack at 5000 K, held it at 3200 K for 4.5 ps, cooled it to 1400 K in 9 ps and then to 100 K, and relaxed it. r²SCAN in our DFT code at 500 eV (PAW, Γ point, dipole correction) then relaxed it for up to 12 steps, towards 0.12 eV/Å. Atoms tagged 0 stayed where the potentials put them, and those tagged 2 moved as one body. The undoped stacks' and crystalline oxides' values were calculated beforehand in our DFT code, with the same PAW files. A threshold shift is the vacuum step of a blank, which is the same stack with a layer of HfO₂, less this stack's. The learned potential is poor for open 4f shells, so it melted Y in place of Dy, and only the DFT relaxation tells the two apart. There Dy is trivalent, with its 4f electrons held in the core, so their levels are left out of the gap.", "check_against_measurements": "This method missed its check: for six elements, differences between mean shifts were 0.32 V off, where 0.25 was allowed and predicting no change gives 0.44. That supports a large change's direction, and not its size. The other quantities are unchecked. Measured with Dy alone, in other stacks: about −0.25 V from a 1 nm cap, of which an unknown share reached the interface (Van Elshocht et al., Journal of Vacuum Science and Technology B 27, 209, 2009).", "limits": "There is no silicon channel, gate metal or fixed charge, and the layer was put at the interface by hand. The potentials have no explicit long-range electrostatics. PET-MAD's energies favour large dipoles more than r²SCAN's do, so it probably exaggerates differences between layers. The slab's free faces can set its gap. The melt's height is fixed by an assumed volume for each oxide, which the added thickness mostly repeats.", "note": "This is one small glass. Its step scatters from glass to glass by 0.6 to 1.2 V, depending on the layer, so only the mean of many is a prediction. A state's shares are as our DFT code divides it among the atoms, and another division would give other shares.", "caution": "Some of these results are doubtful; see the notes after them.", "zero_of_the_shifts": "The blank only adds HfO₂ to HfO₂, which should shift nothing, yet its vacuum step lies 0.26 ± 0.05 V from that of the stack with no layer, for an unknown cause. So the zero of these shifts is unsure by about that much, and those from the blank were mostly more negative than the measured ones.", "threshold_shift_of_all_cells_V": {"mean": -0.479, "standard_error": 0.073, "cells": 128, "mean_from_the_stack_with_no_layer": -0.215}, "r2SCAN": {"vacuum_step_hafnia_less_silica_eV": -1.322, "slab_gap_eV": 4.067, "highest_filled_state_shares": {"Si": 0.0, "O": 0.92, "Hf": 0.03, "La": 0.04, "Dy": 0.01}, "lowest_empty_state_shares": {"Si": 0.0, "O": 0.39, "Hf": 0.61, "La": 0.0, "Dy": 0.0}, "threshold_shift_V": -0.7, "largest_force_left_eV_per_angstrom": 0.086, "dopants": {"Dy": {"effective_coordination_number": 4.56, "oxygen_bond_angstrom": 2.21, "share_of_its_oxygens_on_Si": 0.78, "share_of_its_oxygens_on_Hf": 0.33}, "La": {"effective_coordination_number": 6.17, "oxygen_bond_angstrom": 2.461, "share_of_its_oxygens_on_Si": 0.46, "share_of_its_oxygens_on_Hf": 0.58}}, "Si_O_Si_bridges": 39, "oxygens_on_one_Si": 18, "O_O_bonds": 0}, "structure_from_the_learned_potentials": {"cell_angstrom": [10.5, 10.5, 29.0], "elements": "Si O Si O Si O Si Si O O O Si O Si O O O Si O O O O Si O Si O O O O Si O O O O O O Si Si Si Si Si O O O O O Si O O O O O O O O O Si O O O Si Si O O O Si O Si O O Si Si O O Hf Hf O O Hf O Hf O O O O Hf Hf O Hf O Hf O O Hf O O O O O Hf O Hf O O O O Hf O O O O Hf O O Hf O O Hf Hf O O Hf O Hf Hf O Hf O O O Hf O O O Hf O O O O O O Hf Hf O La O Dy O Dy La La O O O O La Dy O O O O O Dy O", "tags": "01010000111111011111110110011001001011101000011110000010000101001101001012122112212112211222111221112121111122121111221112221212122122122212122211111111111111111111", "positions_angstrom": [[3.743, 9.258, 7.107], [2.623, 1.664, 10.074], [0.996, 9.025, 6.265], [4.727, 2.727, 11.07], [5.669, 6.847, 7.273], [3.729, 0.395, 7.32], [1.188, 6.043, 5.946], [9.689, 3.949, 5.714], [1.056, 7.344, 14.524], [9.211, 1.364, 12.693], [5.041, 4.706, 12.807], [8.709, 1.367, 9.164], [1.816, 6.942, 9.797], [1.828, 5.37, 10.298], [6.398, 7.084, 8.698], [10.288, 7.146, 11.681], [7.067, 3.183, 12.15], [8.853, 7.708, 12.044], [0.428, 4.645, 9.698], [6.884, 0.269, 11.842], [1.689, 5.02, 11.86], [0.88, 9.479, 16.274], [3.985, 4.706, 6.067], [8.887, 9.257, 12.525], [5.134, 1.448, 15.178], [5.349, 4.508, 5.141], [6.988, 3.467, 6.975], [8.752, 2.808, 10.008], [5.285, 8.175, 13.894], [10.188, 5.199, 8.38], [9.614, 4.097, 7.342], [9.317, 4.238, 12.157], [8.946, 6.193, 8.664], [3.477, 3.138, 6.306], [6.282, 0.263, 14.99], [4.702, 2.614, 8.387], [5.453, 3.239, 12.419], [1.633, 8.088, 15.793], [3.772, 2.853, 9.769], [4.295, 1.884, 7.003], [8.129, 3.864, 11.131], [2.595, 9.152, 5.958], [4.532, 5.652, 7.318], [8.241, 4.316, 5.009], [0.747, 9.041, 7.876], [3.004, 4.316, 9.715], [2.516, 0.215, 11.029], [7.827, 7.612, 10.75], [3.938, 10.1, 11.302], [8.18, 1.117, 5.971], [0.695, 7.567, 5.599], [9.844, 1.242, 7.98], [0.072, 10.287, 5.777], [0.232, 5.026, 5.128], [1.548, 9.644, 10.256], [2.716, 5.594, 5.542], [6.854, 4.629, 5.824], [5.634, 1.477, 6.19], [7.288, 1.22, 8.382], [8.304, 6.748, 13.26], [9.772, 1.103, 6.329], [8.47, 0.183, 11.874], [5.046, 8.304, 6.77], [3.22, 8.6, 8.5], [7.36, 5.072, 10.357], [7.637, 6.504, 9.594], [6.85, 6.189, 6.333], [1.744, 8.482, 9.142], [0.929, 5.877, 7.557], [10.278, 2.436, 5.53], [4.638, 7.861, 15.377], [7.044, 1.832, 6.886], [6.715, 10.371, 18.031], [2.992, 3.098, 21.978], [5.364, 1.587, 18.62], [1.743, 6.59, 23.565], [5.847, 4.844, 23.988], [1.486, 7.205, 17.169], [2.866, 9.997, 19.888], [0.597, 4.841, 23.991], [1.744, 3.092, 23.564], [9.24, 9.968, 18.109], [8.242, 3.092, 21.979], [1.147, 2.567, 19.177], [0.968, 2.137, 16.563], [9.655, 8.34, 22.46], [6.994, 3.092, 23.565], [3.187, 8.527, 15.527], [2.822, 3.291, 19.874], [0.599, 8.341, 23.985], [4.406, 8.344, 22.46], [5.521, 10.094, 22.175], [4.179, 4.868, 20.409], [7.726, 10.028, 16.286], [9.218, 2.984, 18.096], [0.599, 1.343, 23.988], [8.241, 6.595, 21.978], [7.211, 6.152, 18.103], [4.361, 6.79, 18.306], [5.397, 8.524, 18.479], [3.04, 4.846, 23.937], [8.344, 6.694, 19.738], [0.269, 6.589, 22.175], [3.888, 3.035, 18.253], [4.232, 8.417, 20.338], [9.672, 6.733, 18.169], [8.047, 10.134, 19.814], [9.501, 8.381, 20.242], [0.272, 3.093, 22.174], [2.99, 10.092, 21.977], [9.01, 0.97, 15.894], [9.656, 4.84, 22.462], [8.389, 8.216, 15.902], [6.968, 8.324, 19.739], [10.449, 1.328, 18.043], [1.864, 5.103, 19.317], [8.291, 1.346, 23.936], [1.742, 10.091, 23.562], [0.357, 8.521, 18.328], [1.215, 10.399, 18.87], [3.923, 1.383, 20.288], [9.656, 1.343, 22.461], [5.848, 1.342, 23.99], [6.992, 6.593, 23.564], [8.152, 2.978, 19.812], [3.041, 8.342, 23.935], [3.109, 6.556, 19.843], [3.04, 1.344, 23.93], [9.374, 1.263, 20.207], [8.288, 4.844, 23.933], [4.406, 4.844, 22.461], [7.135, 5.098, 15.506], [8.291, 8.343, 23.937], [8.24, 10.094, 21.979], [8.446, 6.341, 16.427], [5.52, 3.093, 22.176], [2.991, 6.593, 21.978], [5.849, 8.345, 23.987], [8.998, 4.834, 20.287], [0.267, 10.092, 22.175], [4.667, 6.248, 15.444], [4.408, 1.342, 22.459], [6.994, 10.093, 23.566], [5.52, 6.595, 22.173], [0.67, 4.46, 17.464], [5.685, 8.46, 16.489], [5.246, 10.169, 12.916], [6.798, 1.24, 20.105], [0.172, 5.849, 13.31], [8.854, 2.854, 14.547], [0.579, 2.643, 11.655], [6.474, 3.34, 18.824], [9.845, 5.117, 15.626], [1.773, 0.732, 12.392], [9.028, 0.279, 10.303], [5.377, 4.784, 17.243], [6.231, 6.136, 13.758], [1.776, 8.144, 19.736], [5.304, 2.191, 13.678], [0.565, 2.84, 13.929], [4.195, 10.171, 18.398], [5.564, 2.236, 16.504], [1.477, 0.933, 14.808], [3.653, 0.853, 14.997]]}, "structure_after_r2SCAN": {"cell_angstrom": [10.5, 10.5, 29.0], "elements": "Si O Si O Si O Si Si O O O Si O Si O O O Si O O O O Si O Si O O O O Si O O O O O O Si Si Si Si Si O O O O O Si O O O O O O O O O Si O O O Si Si O O O Si O Si O O Si Si O O Hf Hf O O Hf O Hf O O O O Hf Hf O Hf O Hf O O Hf O O O O O Hf O Hf O O O O Hf O O O O Hf O O Hf O O Hf Hf O O Hf O Hf Hf O Hf O O O Hf O O O Hf O O O O O O Hf Hf O La O Dy O Dy La La O O O O La Dy O O O O O Dy O", "tags": "01010000111111011111110110011001001011101000011110000010000101001101001012122112212112211222111221112121111122121111221112221212122122122212122211111111111111111111", "positions_angstrom": [[3.743, 9.258, 7.107], [2.548, 1.757, 9.944], [0.996, 9.025, 6.265], [4.696, 2.748, 10.955], [5.669, 6.847, 7.273], [3.729, 0.395, 7.32], [1.188, 6.043, 5.946], [9.689, 3.949, 5.714], [1.273, 7.391, 14.29], [9.256, 1.461, 12.622], [4.945, 4.9, 12.466], [8.712, 1.376, 9.142], [1.799, 6.977, 9.76], [1.88, 5.402, 10.2], [6.398, 7.084, 8.698], [10.292, 7.198, 11.633], [7.021, 3.3, 12.11], [8.895, 7.768, 12.081], [0.458, 4.647, 9.672], [6.961, 0.446, 11.634], [1.811, 5.032, 11.749], [0.952, 9.686, 15.842], [3.985, 4.706, 6.067], [8.87, 9.339, 12.45], [5.129, 1.672, 14.965], [5.349, 4.508, 5.141], [6.988, 3.467, 6.975], [8.731, 2.825, 9.962], [5.397, 8.435, 13.503], [10.188, 5.199, 8.38], [9.614, 4.097, 7.342], [9.27, 4.384, 12.008], [8.946, 6.193, 8.664], [3.477, 3.138, 6.306], [6.322, 0.559, 14.696], [4.702, 2.614, 8.387], [5.387, 3.413, 12.241], [1.783, 8.303, 15.476], [3.731, 2.905, 9.681], [4.295, 1.884, 7.003], [8.086, 3.899, 11.041], [2.595, 9.152, 5.958], [4.532, 5.652, 7.318], [8.241, 4.316, 5.009], [0.747, 9.041, 7.876], [3.03, 4.383, 9.551], [2.525, 0.31, 10.897], [7.763, 7.481, 10.874], [3.981, 10.236, 11.014], [8.18, 1.117, 5.971], [0.695, 7.567, 5.599], [9.844, 1.242, 7.98], [0.072, 10.287, 5.777], [0.232, 5.026, 5.128], [1.536, 9.689, 10.233], [2.716, 5.594, 5.542], [6.854, 4.629, 5.824], [5.634, 1.477, 6.19], [7.288, 1.22, 8.382], [8.394, 6.916, 13.4], [9.772, 1.103, 6.329], [8.532, 0.279, 11.799], [5.046, 8.304, 6.77], [3.22, 8.6, 8.5], [7.261, 5.026, 10.22], [7.623, 6.488, 9.59], [6.85, 6.189, 6.333], [1.74, 8.515, 9.136], [0.929, 5.877, 7.557], [10.278, 2.436, 5.53], [4.756, 8.14, 14.991], [7.044, 1.832, 6.886], [6.724, 10.689, 17.665], [2.973, 3.476, 21.524], [5.362, 1.942, 18.244], [1.724, 6.968, 23.11], [5.827, 5.223, 23.534], [1.652, 7.519, 16.915], [2.866, 10.377, 19.435], [0.577, 5.219, 23.536], [1.724, 3.47, 23.11], [9.248, 10.283, 17.717], [8.222, 3.47, 21.524], [1.108, 2.956, 18.821], [0.994, 2.493, 16.259], [9.636, 8.718, 22.006], [6.974, 3.471, 23.111], [3.312, 8.807, 15.182], [2.818, 3.673, 19.445], [0.58, 8.719, 23.53], [4.386, 8.722, 22.006], [5.501, 10.472, 21.72], [4.183, 5.262, 19.95], [7.815, 10.335, 15.96], [9.158, 3.338, 17.65], [0.579, 1.721, 23.533], [8.221, 6.974, 21.524], [7.269, 6.498, 17.582], [4.395, 7.154, 17.869], [5.413, 8.891, 18.065], [3.02, 5.224, 23.482], [8.366, 7.037, 19.223], [0.25, 6.967, 21.72], [3.878, 3.399, 17.824], [4.237, 8.798, 19.886], [9.697, 7.083, 17.663], [8.04, 10.469, 19.394], [9.511, 8.721, 19.786], [0.252, 3.471, 21.72], [2.971, 10.47, 21.522], [9.114, 1.287, 15.658], [9.637, 5.219, 22.007], [8.536, 8.602, 15.548], [6.98, 8.646, 19.311], [10.415, 1.679, 17.672], [1.835, 5.478, 18.997], [8.271, 1.724, 23.482], [1.723, 10.469, 23.107], [0.377, 8.851, 17.924], [1.232, 10.756, 18.391], [3.916, 1.758, 19.856], [9.637, 1.721, 22.006], [5.829, 1.721, 23.536], [6.973, 6.972, 23.109], [8.139, 3.344, 19.388], [3.021, 8.721, 23.481], [3.101, 6.945, 19.376], [3.021, 1.723, 23.475], [9.37, 1.623, 19.76], [8.268, 5.222, 23.479], [4.386, 5.222, 22.007], [7.111, 5.273, 15.085], [8.272, 8.721, 23.482], [8.221, 10.472, 21.525], [8.439, 6.668, 15.827], [5.5, 3.471, 21.722], [2.972, 6.971, 21.524], [5.83, 8.724, 23.533], [9.034, 5.199, 19.816], [0.248, 10.47, 21.72], [4.732, 6.53, 15.017], [4.389, 1.721, 22.004], [6.975, 10.471, 23.111], [5.5, 6.973, 21.719], [0.576, 4.827, 17.219], [5.81, 8.727, 16.089], [5.263, 10.443, 12.642], [6.808, 1.598, 19.697], [0.352, 5.84, 13.19], [8.83, 3.174, 14.392], [0.55, 2.721, 11.511], [6.445, 3.723, 18.487], [9.854, 5.341, 15.276], [1.871, 0.849, 12.293], [9.147, 0.31, 10.257], [5.41, 5.119, 16.884], [6.202, 6.323, 13.337], [1.771, 8.547, 19.367], [5.123, 2.396, 13.472], [0.586, 3.161, 13.686], [4.206, 10.54, 17.96], [5.661, 2.541, 16.199], [1.511, 1.182, 14.621], [3.652, 1.071, 14.954]]}, "notes_on_the_results": {"known_limit": "Where our DFT code holds a lanthanide's 4f shell in the core, it uses pslibrary's PAW files with an added f projector. That projector was set by agreement with VASP, so a repeat in VASP isn't wholly independent. "}, "run_times": ["melt and quench of 2 cells with the learned potential PET-MAD, 64 runs (164 atoms): 2,774 to 5,912 s each on 4 vCPUs (AMD EPYC, Intel Xeon).", "r²SCAN relaxation in our DFT code, 128 runs (164 atoms): 111 to 2,070 s each on 16 vCPUs (AMD EPYC, Intel Xeon).", "HSE06 single point in our DFT code, 4 runs (164 atoms): 469 to 1,177 s each on 16 vCPUs (AMD EPYC, Intel Xeon)."]}